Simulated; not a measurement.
{"formula": "LiCaYBr6", "space_group": "P-31c", "property": "point defect", "of": {"defect": "Mg on Li's site"}, "method": {"name": "HSE06 supercell at one k-point, with the atoms held where r²SCAN+rVV10 left them after a search in PBEsol, and corrected for its size", "program": "VASP 6.6.1, with our DFT code for the band gap and the permittivities, and pydefect 0.10.1 for the correction"}, "notes": ["Charges from +1 to −1 were calculated, in a supercell of 54 atoms whose images lie 12.0 Å apart. There, at one mean-value k-point, away from Γ, VASP relaxed ten defect structures with PBEsol, and then, with r²SCAN+rVV10, the best at each charge that the defect held. A relaxation stops, often at its first step in the second functional, once it is predicted to gain under 4 meV more in the first or 8 meV in the second, and that gain is counted. One that runs out of steps may have up to 50 meV left. The size correction (after Kumagai and Oba) uses a static permittivity of 8.3 to 8.7 by axis.", "Only the nearest neighbours are listed, so longer bonds may be left out.", "The remaining notes are on the crystal's structure and ground state.", "The gap of a halide in r²SCAN+rVV10 is typically 25 to 35% too narrow, by our tests."], "caution": "Some of these results are doubtful; see the notes after them.", "values": {"host_band_gap_eV": 5.22, "stable_charges": [1, 0], "further_charges_may_be_stable": true, "transition_levels": [{"charges": "+1/0", "above_valence_band_eV": null, "below_conduction_band_eV": null}]}, "structure": {"cell": {"a": 6.932, "c": 12.756}, "sites": [["Li", "2c", "1/3", "2/3", 0.25], ["Ca", "2b", 0, 0, 0], ["Y", "2d", "2/3", "1/3", 0.25], ["Br", "12i", 0.0074, 0.3499, 0.127]], "relaxed_in": "r²SCAN+rVV10", "starting_structure": "a calculated one from the Alexandria database"}, "ground_state": {"method": "r²SCAN+rVV10", "program": "our DFT code", "energy_above_hull_meV_per_atom": 9, "magnetic_order": "none"}, "notes_on_the_results": {"notes": ["VASP then ran HSE06 on four of the defect's structures and on the perfect cell, with the atoms held. Those are the states that were stable in r²SCAN or might become so, and the hybrid hasn't tested any other charge. The valence-band top is the perfect cell's highest level, moved by r²SCAN's step from its k-point to the true top, and the gap of 5.2 eV is HSE06's by our DFT code.", "As the Fermi level rises through the gap, the defect's charge goes from +1 to 0. (+1/0) isn't settled: at a charge of 0, the study in r²SCAN, with self-interaction taken out, traps its electron, and the hybrid binds it less than that study does, and by under 0.6 eV if at all, on a structure from that study. Whatever that state's energy, the charges +1 and −1 cross 5.02 eV above the valence-band top and 0.19 eV below the conduction-band bottom, so the donor level is at least that deep. It isn't known whether the defect can turn negative.", "Counting from the valence-band top, the study from r²SCAN+rVV10's energies, in the same gap, has (+1/0) at 4.31 eV. That study's energy at a charge of 0 isn't plain r²SCAN's, whose self-interaction tends to spread a carrier. The trapped electron's energy is taken from its orbital, as calculated in the same structure without that carrier.", "At a charge of +1, it has 6 Br at 2.67 Å, where Li had 6 Br at 2.73 Å.", "With self-interaction taken out, the study in r²SCAN traps an electron 0.91 eV from the conduction-band bottom, at a charge of 0. Methods can differ by half an eV or more on such a carrier, even on one structure.", "At a charge of −1 the extra electrons spread widely from each of the search's usual starting structures that settled in PBEsol, whose conduction band lies too low. So three distorted starting structures were relaxed again at a k-point where that band lies 0.12 eV higher. The lowest structure that kept those electrons localised was relaxed in r²SCAN+rVV10 at the usual k-point, and kept them there too.", "These further numbers aren't settled. A state at a charge of 0 isn't counted, since a carrier is bound less than in r²SCAN with its self-interaction taken out. If it is counted, then by HSE06's own states, at +1, 0 and −1, (+1/0) lies 0.41 eV below the conduction-band bottom.", "No starting structure put a second electron into the first one's distortion, so a state with two may lie lower than any here, which would deepen its level or add one.", "HSE06 often makes so wide a gap too narrow, by a few tenths of an eV or, in the widest, by over 2 eV, so levels may lie further from one edge or both than is given, and one just inside the true gap may be missed."], "on_the_method": {"known_error": "Twenty donors' levels were 0.13 eV from measured ones on average, but the eight deeper than 0.1 eV were 0.3 off and the worst 1.2."}}, "run_times": {"this_property": ["Our DFT code, r²SCAN single point, 2 runs (18 atoms): 13 s (32 k-points) and 17 s (75 k-points) on 4 vCPUs (Intel Xeon).", "Our DFT code, r²SCAN single point with band energies (18 atoms, 32 k-points, bands at 25 k-points): 7 s on 16 vCPUs (Intel Xeon).", "Our DFT code, r²SCAN single point with band energies, 2 runs (18 atoms): 18 s (48 k-points, bands at 4 k-points) and 19 s (32 k-points, bands at 9 k-points) on 4 vCPUs (Intel Xeon).", "Our DFT code, HSE06 single point (18 atoms, 12 k-points): 29 s on 16 vCPUs (Intel Xeon).", "Our DFT code, r²SCAN DFPT Γ-point phonons, permittivity and Born charges with their ground state (18 atoms, 32 k-points, further k-points of its own for the field's response): 39 s on 16 vCPUs (Intel Xeon).", "pydefect, finite-size charge corrections, 19 runs: 2 to 4 s each on 4 vCPUs, summing to 46 s.", "Its runs, timed or not, include those on the perfect crystal, and the semilocal search for the defect's structures."]}}